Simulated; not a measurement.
{"what": "The least recoil energy that knocks H off a surface, as in sputtering and in the ion step of plasma atomic layer etching", "surface": "Si(100)-(2×1), with one OH and one H on each dimer, and every OH on the same side of the row", "kick": "It's given to the H atom, along the outward normal.", "series": "Other records change the material, its ending, the modifier, its coverage, the kicked atoms or the angle.", "method": "Born–Oppenheimer molecular dynamics in plane-wave PAW DFT, with r²SCAN in VASP, a cutoff of 400 eV and no dipole correction. It has a shifted 2×2 mesh, Gaussian smearing of 0.08 eV, whose free energy it follows, and the PAW files H, O and Si.", "search": "The kicked atoms are given one common velocity, and the rest start still, at 0 K. Velocity Verlet moves them on VASP's forces, with no thermostat and a time step that keeps each move under about 0.1 Å. As bonds stretch, the electrons are solved again from spin-polarised starts, and a lower state is taken. A trial near the threshold then goes back to about where that state became the lower. The energy that it still gains is added to the outward motion of the kicked atoms and their ligands. A trial ends once the leading atom has turned back, or has come clear, with whatever it carries, by 2.5 Å more than the covalent radii's sum and at least 4 Å, or by 0.8 Å less once it's over the whole slab and pulled by under 0.2 eV/Å. One that does neither in 1.6 ps or 700 steps, or that nears the slab's next image, counts as not leaving. One that is clear counts as leaving if it has energy to spare. That is its kinetic energy along the normal, less the binding that remains and the numerical drift of the total energy, of which a hot molecule, or one with atoms that weren't kicked, is charged only its rise's share. The binding comes from the slab and the fragment calculated apart, each neutral and as it stands. Kicks are tried until one that takes it off and one that doesn't lie within 6%. That assumes that a stronger kick never does less, which can fail where the atom runs into others or can take them with it. Where that seemed likely, a weaker kick was tried too.", "limits": "This is one site and one direction, and counts only the first flight. What leaves is taken to be neutral, and the electrons stay in their lowest state that was found. Their total spin is free to change, which a real flight may be too quick for, and would then cost more. There are no vibrations, which would spread the threshold, and no spin–orbit coupling, which would lower it for a heavy open-shell atom. It isn't the ion energy at which sputtering begins, since an ion passes on only part of its energy, and that has to be turned outwards.", "check_against_measurements": "Three thresholds in r²SCAN were checked against electron-beam damage. A threshold's largest part is the energy to free an atom, which was checked by 24 elements' cohesive energies, without zero-point or spin–orbit terms. In r²SCAN those are a mean of 0.36 eV (6%) off, and the differences between elements 0.51 eV (25%), of which 94% have the right sign. The three thresholds meet the marks that were set beforehand, but those differences miss theirs, of 20%, so a comparison between elemental solids is rough. Its bonds to other elements weren't checked.", "slab": "H₂₄O₄Si₅₆, over 118 Å². The slab was cut from the bulk crystal, with 7 atomic layers and an H-capped back. The lowest 2 layers and their H are held. The best arrangements from annealing with the learned potential PET-MAD-S were at most 0.01 eV lower in DFT. Its lattice is r²SCAN+rVV10's, from our DFT code. Its free atoms were relaxed in r²SCAN in VASP, to a largest force of 0.03 eV/Å.", "threshold_in_r²SCAN": {"eV": 3.6, "between_eV": [3.5, 3.692], "found": "as the middle of those two kicks, to within 2.7%", "the_H_leaves_just_above_it_as": "H", "ratio_to_the_frozen_removal_energy": 1.03}, "the_kicked_atoms": {"about": "In r²SCAN, before the kick. Bonds are judged by distance, up to 1.25 times the covalent radii's sum, but none is counted between a compound's cations, and only one for an H on a non-metal. Bader's charges scatter by about 0.1 e between like atoms, and divide a bond between the host's own atoms unreliably.", "kicked_mass_Da": 1.0, "depth_of_the_H_under_the_highest_atom_Å": 0.64, "bonds_to_the_rest_Å": {"H–Si": [1.49]}, "Bader_charges_e": {"the_kicked_H": -0.61, "mean_of_the_atoms_that_hold_it": {"Si": 0.57}}, "the_slab's_gap_on_these_k_points_eV": 1.58}, "frozen_removal_energy": {"about": "The energy to take the kicked atoms far away with every atom frozen, theirs and the slab's, as single points on the r²SCAN structure. The slab and the free atoms are each neutral, and each the lowest that a few starting spins led to. The other methods start from r²SCAN's electronic states, and only rVV10 has long-range dispersion. Nothing relaxes, so it's more than a desorption energy.", "eV": {"r²SCAN": 3.49, "r²SCAN+rVV10": 3.5, "PBEsol": 3.49, "RPBE": 3.33, "HSE06": 3.48}, "the_methods": "agree that it costs energy", "spread_eV": 0.17, "spread_%_of_r²SCAN's": 4.8, "moments_in_r²SCAN_μB": {"free H": 1, "the slab that is left": 1.0}}, "trials_in_r²SCAN": [{"kick_eV": 3.5, "outcome": "the H turned back", "after_fs": 44, "steps_calculated": 47, "highest_rise_Å": 2.3, "gained_by_changes_of_spin_state_eV": 0.02, "drift_of_the_total_energy_%_of_the_kick": 0.1}, {"kick_eV": 3.692, "outcome": "H leaves", "after_fs": 20, "steps_calculated": 33, "highest_rise_Å": 2.38, "kinetic_energy_along_the_normal_eV": 0.19, "binding_that_remains_eV": 0.09, "spare_eV": 0.09, "gained_by_changes_of_spin_state_eV": 0.02, "drift_of_the_total_energy_%_of_the_kick": 0.2}, {"kick_eV": 5.186, "outcome": "H leaves", "after_fs": 11, "steps_calculated": 31, "highest_rise_Å": 2.4, "kinetic_energy_along_the_normal_eV": 1.73, "binding_that_remains_eV": 0.08, "spare_eV": 1.64, "gained_by_changes_of_spin_state_eV": 0.03, "drift_of_the_total_energy_%_of_the_kick": 0.2}], "the_slowest_flight_that_left": {"about": "In r²SCAN, after the kick of 3.692 eV. The rise, the kinetic energy and the pull are along the normal, for the centre of mass of the kicked atoms with any ligands that hung on them, less any that have broken away. Their moment is that within the PAW spheres, which hold only part of it.", "columns": ["fs", "rise_Å", "kinetic_energy_eV", "the_cell's_potential_energy_eV", "pull_back_eV_per_Å", "moment_μB"], "rows": [[2.14, 0.53, 2.61, 1.08, 2.85, 0.0], [4.92, 1.05, 1.23, 2.43, 2.33, 0.0], [9.04, 1.56, 0.55, 3.07, 0.8, 0.32], [14.85, 2.06, 0.28, 3.34, 0.34, 0.35]], "hardest_pull_eV_per_Å": 2.85, "at_a_rise_of_Å": 0.53, "as_H_comes_clear": {"angle_from_the_normal_deg": 27, "kinetic_energy_of_its_sideways_motion_eV": 0.05, "kinetic_energy_of_the_slab_eV": 0.03, "largest_move_of_an_atom_of_the_slab_Å": 0.07}}, "least_energy_of_a_particle_that_could_give_the_kick": {"about": "By the kinematics of one elastic head-on collision, from the r²SCAN threshold. They hold only for one direct hit from behind the atom, as by an electron that has crossed a thin foil, and aren't thresholds for a plasma's ions.", "an_ion_eV": {"He": 5.59, "Ne": 19.8, "Ar": 37.4, "Kr": 76.5, "Xe": 119.0}, "an_electron_keV": 1.65}, "tests_of_the_method": {"The frozen removal energy in r²SCAN on a Γ-centred 3×3 mesh": {"eV": 3.49, "difference_eV": 0.0, "difference_%": 0.0}}, "structure": {"about": "In Å, with atoms counted from 0.", "cell": [[10.872, 0.0, 0.0], [0.0, 10.872, 0.0], [0.0, 0.0, 25.0]], "symbols": ["Si", "Si", "Si", "Si", "Si", "Si", "Si", "Si", "Si", "Si", "Si", "Si", "Si", "Si", "Si", "Si", "Si", "Si", "Si", "Si", "Si", "Si", "Si", "Si", "Si", "Si", "Si", "Si", "Si", "Si", "Si", "Si", "Si", "Si", "Si", "Si", "Si", "Si", "Si", "Si", "Si", "Si", "Si", "Si", "Si", "Si", "Si", "Si", "Si", "Si", "Si", "Si", "Si", "Si", "Si", "Si", "H", "H", "H", "H", "H", "H", "H", "H", "H", "H", "H", "H", "H", "H", "H", "H", "O", "H", "O", "H", "H", "H", "H", "H", "O", "H", "O", "H"], "positions": [[5.436, 5.436, 2.928], [8.154, 8.154, 2.928], [5.436, 0.0, 2.928], [8.154, 2.718, 2.928], [0.0, 5.436, 2.928], [2.718, 8.154, 2.928], [0.0, 0.0, 2.928], [2.718, 2.718, 2.928], [9.513, 6.795, 4.287], [1.359, 9.513, 4.287], [9.513, 1.359, 4.287], [1.359, 4.077, 4.287], [4.077, 6.795, 4.287], [6.795, 9.513, 4.287], [4.077, 1.359, 4.287], [6.795, 4.077, 4.287], [8.175, 5.414, 5.643], [0.021, 8.132, 5.643], [8.131, 0.022, 5.643], [10.85, 2.74, 5.643], [2.696, 5.458, 5.643], [5.414, 8.176, 5.643], [2.739, 10.85, 5.643], [5.457, 2.697, 5.643], [1.36, 6.796, 7.08], [4.077, 9.513, 7.08], [1.357, 1.358, 6.922], [4.076, 4.077, 6.923], [6.793, 6.794, 6.922], [9.512, 9.512, 6.922], [6.795, 1.36, 7.08], [9.513, 4.077, 7.08], [0.004, 5.433, 8.478], [2.722, 8.152, 8.48], [0.008, 10.861, 8.244], [2.728, 2.705, 8.24], [5.444, 5.426, 8.244], [8.164, 8.141, 8.239], [5.44, 10.869, 8.478], [8.158, 2.716, 8.48], [4.148, 6.715, 9.726], [6.867, 9.43, 9.715], [4.014, 1.424, 9.732], [6.73, 4.144, 9.733], [9.449, 6.86, 9.732], [1.294, 9.579, 9.734], [9.584, 1.279, 9.725], [1.432, 3.995, 9.716], [3.212, 4.921, 10.944], [5.936, 7.643, 10.945], [2.218, 0.503, 10.943], [4.936, 3.22, 10.942], [7.655, 5.938, 10.943], [10.37, 8.656, 10.942], [8.646, 10.357, 10.943], [0.499, 2.209, 10.945], [4.63, 4.63, 2.006], [6.242, 6.242, 2.006], [7.348, 7.348, 2.006], [8.959, 8.959, 2.006], [4.632, 10.068, 2.0], [6.239, 0.804, 2.0], [7.35, 1.914, 2.0], [8.957, 3.522, 2.0], [0.804, 6.239, 2.0], [10.068, 4.632, 2.0], [3.522, 8.957, 2.0], [1.914, 7.35, 2.0], [0.806, 0.806, 2.006], [10.066, 10.066, 2.006], [1.912, 1.912, 2.006], [3.524, 3.524, 2.006], [2.675, 5.298, 12.476], [3.212, 5.922, 12.981], [5.418, 8.042, 12.477], [5.959, 8.68, 12.959], [2.583, 0.138, 12.344], [5.298, 2.855, 12.344], [8.021, 5.572, 12.343], [10.731, 8.29, 12.344], [8.107, 10.734, 12.474], [8.642, 0.486, 12.98], [10.852, 2.609, 12.477], [0.522, 3.246, 12.96]], "held_atoms": [0, 1, 2, 3, 4, 5, 6, 7, 8, 9, 10, 11, 12, 13, 14, 15, 56, 57, 58, 59, 60, 61, 62, 63, 64, 65, 66, 67, 68, 69, 70, 71], "kicked_atoms": [77], "direction_of_the_kick": [0, 0, 1], "moves_of_over_0.2_Å_by_the_end_of_the_trial_at_3.692_eV": {"H 77": [-0.35, 0.35, 2.38]}}, "run_times": ["r²SCAN relaxation in VASP (84 atoms): 361 s on 32 vCPUs (AMD EPYC).", "single point in VASP (r²SCAN), 6 runs (83 to 84 atoms): 71 to 364 s each on 32 vCPUs (AMD EPYC, Intel Xeon).", "single points of a free atom or molecule in VASP, in several spin states (r²SCAN) (1 atoms): 19 s on 16 vCPUs (Intel Xeon).", "a leg of a r²SCAN trajectory in VASP, 3 runs (84 atoms): 1,841 to 4,688 s each on 32 vCPUs (AMD EPYC, Intel Xeon).", "single points in VASP (r²SCAN, r²SCAN+rVV10, PBEsol, RPBE), 2 runs (83 to 84 atoms): 154 to 371 s each on 32 vCPUs (AMD EPYC).", "single points of a free atom or molecule in VASP, in several spin states (r²SCAN, r²SCAN+rVV10, PBEsol, RPBE) (1 atoms): 44 s on 16 vCPUs (Intel Xeon).", "r²SCAN single point in VASP, with Bader's charges by critic2 (84 atoms): 94 s on 32 vCPUs (AMD EPYC).", "single points in VASP (r²SCAN, HSE06), 2 runs (83 to 84 atoms): 772 to 1,847 s each on 32 vCPUs (AMD EPYC).", "single points of a free atom or molecule in VASP, in several spin states (r²SCAN, HSE06) (1 atoms): 64 s on 16 vCPUs (AMD EPYC)."]}